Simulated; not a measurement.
{"formula": "DyBi2O4Br", "space_group": "P4/mmm", "property": "band gap", "method": {"name": "HSE06, without phonons or spin–orbit coupling, but for the values that name the coupling", "program": "our DFT code", "known_error": "In our tests on 56 compounds of Tl, Pb or Bi, HSE06 without spin–orbit coupling missed the measured gap by 0.5 eV on average, and was usually too wide."}, "notes": ["Real 4f levels can lie within the gap, and absorb light below it.", "In our tests on 16 gaps under 4 eV, HSE06 with the coupling was 0.2 eV narrower than measured on average, and it can be 1 eV narrower in an ionic crystal.", "The remaining notes are on the crystal's structure and ground state.", "Dy is calculated as trivalent, with its 4f electrons held in the core, so their moment and levels are left out. Its PAW file is pslibrary's, regenerated with an added f projector that was set by agreement with VASP.", "The ground state's values with spin–orbit coupling are our DFT code's without it, plus the changes that VASP finds in r²SCAN, since our DFT code can't add it with our PAW files that hold 4f electrons in the core."], "caution": "The crystal's structure or ground state is in some doubt; see the notes after the results.", "values": {"band_gap_eV": 2.3, "gap_type": "indirect", "valence_top_at": "R", "conduction_bottom_at": "Γ", "least_direct_gap_eV": 2.84, "least_direct_gap_at": "Γ", "band_gap_with_spin_orbit_eV": 2.12, "least_direct_gap_with_spin_orbit_eV": 2.68}, "structure": {"cell": {"a": 3.876, "c": 9.256}, "sites": [["Dy", "1a", 0, 0, 0], ["Bi", "2h", 0.5, 0.5, 0.2677], ["O", "4i", 0, 0.5, 0.1485], ["Br", "1b", 0, 0, 0.5]], "relaxed_in": "r²SCAN", "starting_structure": "a measured one from the Crystallography Open Database"}, "ground_state": {"method": "r²SCAN", "program": "our DFT code", "energy_above_hull_meV_per_atom": 0, "band_gap_eV": 1.81, "band_gap_with_spin_orbit_eV": 1.63, "magnetic_order_without_4f_moments": "none"}, "notes_on_the_results": {"notes": ["The gap with spin–orbit coupling is HSE06's, less the 0.18 eV that the coupling takes from the gap in VASP's r²SCAN on this structure. That is only an estimate, and may be too wide, since VASP's band edges weren't searched for. The least direct gap with it is estimated in the same way. The coupling can't be added in our DFT code, since our PAW files with 4f electrons in the core are only scalar-relativistic.", "The remaining notes are on the crystal's structure and ground state.", "The ground state's band edges weren't searched for again with spin–orbit coupling, so its gap with that may be too wide."]}, "run_times": {"this_property": ["Our DFT code, HSE06 single point with band energies (8 atoms, 72 k-points, bands at 3 k-points): 36 s on 16 vCPUs (AMD EPYC)."]}}